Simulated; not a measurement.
{"formula": "Ag3RuI2Cl6", "space_group": "C2/m", "property": "magnetic ground state among collinear orders", "method": {"name": "r²SCAN+rVV10", "program": "dft", "known_error": "On oxides and halides that come out as metals without a U in our tests, it told rightly whether a magnet has a net moment or is an antiferromagnet in 25 of 44, and gave moments to 32 of 38 that have no magnetic order. Its competing phases and elements may have used any of our builds. Put on one zero, their energies agreed within 0.13 meV per atom in nine of ten, but about one magnetic run in fifty ended in another state."}, "notes": ["The moments are spins alone, and a site's is that within a sphere whose radius is about 0.4 of its atom's shortest bond. That holds only a third to three quarters of a 4d or 5d ion's spin.", "A label such as Cl1 counts that element's sites, in the structure's order.", "The values with spin–orbit coupling rest on a further run, with no atom moved and the spins started along c. All the others leave it out.", "Without a U, r²SCAN+rVV10 can turn an insulating oxide or halide with moments into a metal.", "The magnetic orders were compared without spin–orbit coupling, which is strong on Ru, and can change which is lowest.", "r²SCAN+rVV10 can give a metal moments that are too large, or that the real one lacks, and can choose the wrong order."], "caution": "Some of these results are doubtful; see the notes after them.", "structure": {"cell": {"a": 14.092, "b": 7.302, "c": 5.834, "beta": 91.24}, "sites": [["Ag", "2a", 0, 0, 0], ["Ag", "4f", 0.25, 0.25, 0.5], ["Ru", "2d", 0, 0.5, 0.5], ["I", "4i", 0.1869, 0, 0.1768], ["Cl", "4i", 0.3678, 0, 0.7332], ["Cl", "8j", 0.0731, 0.273, 0.7215]], "relaxed_in": "r²SCAN+rVV10", "starting_structure": "a calculated one from the Alexandria database"}, "values": {"magnetic_order": "antiferromagnetic", "kind_of_order_is_decided_in_this_method": true, "net_moment_μB_per_formula_unit": 0.0, "site_moments_μB": {"Ru": [1.22, -1.22], "Cl1": [0.05, -0.05], "Cl2": [0.06, -0.06]}, "with_spin_orbit": {"sizes_of_spin_moments_μB": {"Ru": 1.19}}, "without_it_on_the_same_k_points": {"sizes_of_spin_moments_μB": {"Ru": 1.22}}, "list_of_orders": [{"order": "the ground state's order (spins opposed in all of the Ru–Ru pairs at 5.83 Å, none at 7.30 Å and all at 7.94 Å)", "energy_meV_per_magnetic_atom": -25}, {"order": "spins opposed in all of the Ru–Ru pairs at 5.83 Å, all at 7.30 Å and half at 7.94 Å", "energy_meV_per_magnetic_atom": -23}, {"order": "spins opposed in none of the Ru–Ru pairs at 5.83 Å, none at 7.30 Å and all at 7.94 Å", "energy_meV_per_magnetic_atom": -17.9}, {"order": "parallel spins", "energy_meV_per_magnetic_atom": 0}]}, "ground_state": {"method": "r²SCAN+rVV10", "program": "dft", "energy_above_hull_meV_per_atom": 11}, "notes_on_the_results": {"notes": ["By their coarse meshes of k-points, the list's energies can be several meV off.", "Spins are opposed in all of the Ru–Ru pairs at 5.83 Å and in none at 7.30 Å.", "This is the lowest state found from 13 collinear starts. The list's distances and energies, per Ru, are from rougher runs with fewer k-points, on the structure relaxed from parallel spins. With the full k-points, and relaxed only where that promised a gain, this state lies 18.9 meV per Ru below parallel spins. Relaxing this order promised next to no gain, so its structure is the one to which the parallel start relaxed. The list leaves out further states, from +9.0 up.", "By our own fit to the orders' energies, the couplings compete. So a non-collinear order, which this search leaves out, may be lower."]}}